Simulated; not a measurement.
{"formula": "NbBe2", "space_group": "Fd-3m", "property": "Bader charges", "method": {"name": "r²SCAN, with Bader's analysis of the density", "program": "our DFT code", "known_error": "In our tests on over 100 crystals, our DFT code's and VASP's mean charges of an element differed by 0.01 e in the median, and by about 0.3 e at most, in perchlorates, where our DFT code's match a calculation with all the electrons."}, "notes": ["A Bader charge is not an oxidation state: in a salt it's usually smaller, and in an alloy it also counts how the atoms share the space.", "Our own script averages the atoms' charges, and gives any maximum of the density on a bond between two like atoms of a non-metal or metalloid to those atoms.", "Electrons between the atoms, as in an electride, count as an atom's unless the density has a maximum there."], "structure": {"origin_choice": 2, "cell": {"a": 6.531}, "sites": [["Nb", "8a", 0.125, 0.125, 0.125], ["Be", "16d", 0.5, 0.5, 0.5]], "relaxed_in": "r²SCAN", "starting_structure": "a calculated one from the Materials Project"}, "values": {"mean_charges_e": {"Nb": 0.29, "Be": -0.15}, "mean_basin_volumes_Å3": {"Nb": 16.5, "Be": 9.1}}, "ground_state": {"method": "r²SCAN", "program": "our DFT code", "energy_above_hull_meV_per_atom": 20, "magnetic_order": "none"}, "run_times": {"this_property": ["Our DFT code, r²SCAN single point with Bader charges (6 atoms, 11×11×11 k-mesh): 6 s on 4 vCPUs (AMD EPYC)."]}}